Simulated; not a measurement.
{"formula": "Hf3Co2Cu", "space_group": "Cmmm", "property": "orbital make-up of the electronic states", "method": {"name": "r²SCAN, with Löwdin's projections of the states", "program": "our DFT code", "known_error": "In our tests on 61 crystals, our DFT code and VASP agreed within 0.05 eV on a centre and 1 point on a share nine times in ten, but another choice of orbitals often changes a share by 10 to 60% of itself, and typically moves a centre by 0.1 eV, or by 0.3 for an early metal's d and 0.7 for a metal's p."}, "notes": ["Our DFT code projects the states on free atoms' orbitals, made orthogonal by Löwdin's method, and our own script averages over energy, so counts and shares are approximate.", "A shell's centre is the mean energy of the middle 80% of its filled states, over all its element's atoms, and its marks are the means around their 10% and 90% points. Its count includes its share of the bonds, so a formally empty shell has one too.", "Energies are from the Fermi level, and states are counted down to −12 eV, or −17 for Hf 5d. A shell may have gaps between its marks, so its centre is a mean and needn't be a level. Weight in a distant band can pull a mark far out, and the centre too.", "Densities of states are of both spins, and are converged to about 5%, except beside narrow peaks and in dips. Those at the Fermi level are averaged over about 0.1 eV, so beside a steep edge they take in its tail.", "The rest of the states lies in shells that aren't named, such as most elements' outer s, or in no orbital, as between the atoms. Most metals' empty p shells aren't projected on, so their neighbours' counts and shares take in part of that weight.", "These states are calculated without spin–orbit coupling, which would split Hf 5d.", "The remaining notes are on the crystal's structure and ground state.", "r²SCAN puts the magnetic metals Cr, Fe and Co too low in energy beside many of their compounds, so one that has been made can seem unstable, most of all where that element is among its competing phases.", "r²SCAN can give a metal moments that are too large, or that the real one lacks, and can choose the wrong order."], "values": {"filled_shells": {"Hf 5d": {"electrons_per_atom": 3.2, "centre_eV": -2.5, "lower_mark_eV": -4.7, "upper_mark_eV": -0.5}, "Co 3d": {"electrons_per_atom": 7.7, "centre_eV": -2.52, "lower_mark_eV": -3.9, "upper_mark_eV": -1.4}, "Cu 3d": {"electrons_per_atom": 9.6, "centre_eV": -3.59, "lower_mark_eV": -4.3, "upper_mark_eV": -2.5}}, "states_at_the_fermi_level_per_eV_per_atom": 0.48, "mean_states_per_eV_per_atom_in_ranges_from_the_fermi_level": {"−1.5 to 0 eV": 0.65, "−0.3 to 0 eV": 0.51, "0 to 0.3 eV": 0.48, "0 to 1.5 eV": 0.78}, "shares_at_the_fermi_level_percent": {"Hf 5d": 57, "Co 3d": 13, "Cu 3d": 5, "the rest": 25}, "states_at_the_fermi_level_per_eV_per_atom_of_its_element": {"Hf 5d": 0.55, "Co 3d": 0.19, "Cu 3d": 0.13}}, "structure": {"cell": {"a": 4.525, "b": 13.524, "c": 3.177}, "sites": [["Hf", "2a", 0, 0, 0], ["Hf", "4i", 0, 0.3315, 0], ["Co", "4j", 0, 0.1663, 0.5], ["Cu", "2c", 0.5, 0, 0.5]], "relaxed_in": "r²SCAN", "starting_structure": "a calculated one from the Alexandria database"}, "ground_state": {"method": "r²SCAN", "program": "our DFT code", "energy_above_hull_meV_per_atom": 38, "magnetic_order": "ferromagnetic"}, "notes_on_the_results": {"notes": ["Within 1.5 eV of the Fermi level the density of states, per eV and atom and averaged over about 0.1 eV, is highest (1.47) at the lower end of that range. Within 1.5 eV of the Fermi level it is lowest (0.34) at +0.90 eV."]}, "run_times": {"this_property": ["Our DFT code, r²SCAN single point with density of states (6 atoms, 704 k-points, 4,725-point k-mesh for the density of states, spin-polarised): 58 s on 16 vCPUs (AMD EPYC)."]}}